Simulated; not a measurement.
{"formula": "Ti2Ni2Al", "space_group": "P4_2/mnm", "property": "optical response and colour of a metal", "method": {"name": "r²SCAN", "program": "dft", "known_error": "In our tests on 21 metals, its reflectance near 633 nm missed the measured one by 4 percentage points in the median, but by 19 to 28 in copper, TiN and AuAl₂, and in an earlier test by 38 in VN."}, "notes": ["The spectrum is that of independent particles, without local fields or spin–orbit coupling. The free electrons' damping isn't calculated, but taken as 0.1 eV. The transitions between bands are smeared by 0.1 eV, and their lifetimes, which would smooth peaks and dips, are left out.", "A reflectance is a flat surface's at normal incidence, and the colour is that of its mirror reflection in daylight. They and ε are means over polarisations. The film is free-standing and has that mean ε, and the sunlight is AM1.5G. The sphere is far smaller than the wavelength, and a value for a range is a mean over photon energy.", "The lowest plasmon is taken as the first energy at which ε₁ rises through zero with an ε₂ under 2, or under 5 if that zero is sharp. The strongest peak of energy loss can lie far higher. Over 8 eV ε₁ often grazes zero, so the plasmon can be many eV wide, and another zero could have counted. Its energy hasn't been tested against measurement."], "values": {"unscreened_plasma_energy_of_free_electrons_eV": 3.13, "least_unscreened_plasma_energy_over_polarisations_eV": 2.23, "polarisation_of_plasmon_and_onset": "along c", "lowest_plasmon_eV": 15.7, "interband_onset_eV": null, "reflectance_percent": {"450 nm": 58, "550 nm": 59, "633 nm": 62, "650 nm": 62}, "permittivity_at_633_nm": {"ε1": -4.0, "ε2": 29}, "interband_ε2": {"0.5 eV": 58, "0.75 eV": 46, "1 eV": 52, "1.25 eV": 37, "1.5 eV": 30, "2 eV": 28, "3 eV": 15, "5 eV": 9.0}, "plasmonic_quality_−ε1/ε2_at_633_nm": 0.14, "colour_CIELAB": {"L*": 81, "a*": 1, "b*": 1, "C*": 2}, "sunlight_absorbed_by_an_opaque_piece_percent": 39, "daylight_through_a_10_nm_film_percent": 18, "width_of_hyperbolic_range_eV": 0.0, "absorption_of_a_small_sphere_in_water_um2_per_um3": {"400 to 700 nm": 13, "700 to 1350 nm": 3.9}, "mean_interband_ε2_from_800_to_2500_nm": 44}, "structure": {"cell": {"a": 6.712, "c": 6.113}, "sites": [["Ti", "4f", 0.1573, 0.1573, 0], ["Ti", "4g", 0.3175, 0.6825, 0], ["Ni", "8j", 0.371, 0.371, 0.2217], ["Al", "4d", 0, 0.5, 0.25]], "relaxed_in": "r²SCAN", "starting_structure": "a guess, made by putting other elements into another crystal's structure, and relaxing or resizing it with learned potentials"}, "ground_state": {"method": "r²SCAN", "program": "dft", "energy_above_hull_meV_per_atom": 0, "magnetic_order": "none"}, "notes_on_the_results": {"notes": ["The free electrons' plasma energy is 3.13 eV (2.2 across c and 4.4 along c). The plasmon is given for light polarised along c, where the crystal conducts best. That polarisation's ε₁ first rises through zero at 1.68 eV, but with an ε₂ of 20 that is too damped to count as a plasmon. The lowest zero that is sharp, or has little loss, is the plasmon at 15.70 eV.", "For light polarised along c, the ε₂ of the transitions between bands is already over 1 at 0.3 eV, the lowest energy that is looked at, so no onset is given. A clear window, in which it stays under 1 just above the plasmon, is looked for only where the plasmon lies under 5 eV.", "At 633 nm, by axis, ε is −6.7 + 32i across c and 1.3 + 23i along c. Depending on the polarisation, it reflects 65% across c and 55% along c, a contrast of 10 points.", "The absorption of a small sphere of it in water has no strong, clear peak between 0.5 and 5 eV, but rises to 58 μm² per μm³ by 5 eV. The sphere's plasmon needs ε₁ near −3.5 and a small ε₂.", "From 0.32 eV to 1.67 eV, ε₁ is negative for one polarisation and positive for another, and that is the widest of several such stretches. But to count as hyperbolic it has to be larger in size than ε₂ in both, and no such range is 0.05 eV wide. Within that stretch it comes nearest at 0.74 eV, where ε is 26 + 49i across c and −26 + 47i along c."]}, "run_times": {"this_property": ["r²SCAN single point with independent-particle optics (20 atoms, 250 k-points, 294 bands, k·p interpolation between the k-points): 8.4 min on 4 vCPUs (Intel Xeon)."]}}